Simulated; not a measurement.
{"formula": "AgAlGeS4", "space_group": "I-4", "property": "infrared spectrum", "method": {"name": "r²SCAN, from the harmonic vibrations at Γ and the Born charges", "program": "dft", "known_error": "In our tests of r²SCAN on 200 measured infrared and Raman lines of 41 crystals, half of the frequencies were within 1.6% and nine in ten within 7%, soft ones worst, but no intensity was compared with a measurement."}, "notes": ["By symmetry, the optical modes are 3A, seen in Raman spectra alone; and 5B + 5E, seen in both Raman and infrared spectra.", "Only a few kinds of bond are examined in naming a mode's motion, so it may also stretch others.", "The lines are at their harmonic, transverse frequencies. Stability away from Γ wasn't calculated. Intensities are areas, averaged over directions and for a mole of the formula as it's written. A relative one has the largest as 100, and is null where symmetry forbids the line. Brackets give the direction of the field that is absorbed. Only the main shares of the kinetic energy are given.", "The remaining notes are on the crystal's structure and ground state.", "r²SCAN puts Cu's and Ag's filled d levels too high, so such a compound's gap is typically 0.6 to 1.1 eV too narrow, and can close."], "caution": "Some of these results are doubtful; see the notes after them.", "structure": {"cell": {"a": 5.74, "c": 9.655}, "sites": [["Ag", "2a", 0, 0, 0], ["Al", "2b", 0, 0, 0.5], ["Ge", "2c", 0, 0.5, 0.25], ["S", "8g", 0.2149, 0.2435, 0.3668]], "relaxed_in": "r²SCAN", "starting_structure": "a calculated one from the Alexandria database"}, "values": {"infrared_active_lines": 10, "strongest_line_cm-1": 431, "its_intensity_km_per_mol": 827, "total_intensity_km_per_mol": 2413, "highest_polar_longitudinal_frequency_cm-1": 471, "lines": [{"frequency_cm-1": 60, "symmetry": "E (⊥ c)", "relative_intensity": 2, "raman_active": true, "kinetic_energy": "Ag 51%, S 33%"}, {"frequency_cm-1": 76, "symmetry": "B (∥ c)", "relative_intensity": 0, "raman_active": true, "kinetic_energy": "Ag 64%, S 15%"}, {"frequency_cm-1": 161, "symmetry": "E (⊥ c)", "relative_intensity": 2, "raman_active": true, "kinetic_energy": "S 62%, Al 18%"}, {"frequency_cm-1": 177, "symmetry": "B (∥ c)", "relative_intensity": 16, "raman_active": true, "kinetic_energy": "S 63%, Ge 36%"}, {"frequency_cm-1": 195, "symmetry": "A", "relative_intensity": null, "raman_active": true, "kinetic_energy": "S 100%"}, {"frequency_cm-1": 211, "symmetry": "E (⊥ c)", "relative_intensity": 9, "raman_active": true, "kinetic_energy": "S 60%, Ge 19%"}, {"frequency_cm-1": 249, "symmetry": "B (∥ c)", "relative_intensity": 5, "raman_active": true, "kinetic_energy": "S 61%, Al 29%"}, {"frequency_cm-1": 294, "symmetry": "A", "relative_intensity": null, "raman_active": true, "kinetic_energy": "S 100%"}, {"frequency_cm-1": 358, "symmetry": "B (∥ c)", "relative_intensity": 23, "raman_active": true, "kinetic_energy": "S 73%, Ge 25%", "motion": "stretches Ge–S"}, {"frequency_cm-1": 378, "symmetry": "A", "relative_intensity": null, "raman_active": true, "kinetic_energy": "S 100%", "motion": "stretches Ge–S"}, {"frequency_cm-1": 389, "symmetry": "E (⊥ c)", "relative_intensity": 80, "raman_active": true, "kinetic_energy": "S 64%, Ge 32%", "motion": "stretches Ge–S"}, {"frequency_cm-1": 428, "symmetry": "B (∥ c)", "relative_intensity": 55, "raman_active": true, "kinetic_energy": "Al 50%, S 50%", "motion": "stretches Al–S"}, {"frequency_cm-1": 431, "symmetry": "E (⊥ c)", "relative_intensity": 100, "raman_active": true, "kinetic_energy": "Al 56%, S 44%", "motion": "stretches Al–S"}]}, "ground_state": {"method": "r²SCAN", "program": "dft", "energy_above_hull_meV_per_atom": 8, "magnetic_order": "none"}, "notes_on_the_results": {"notes": ["The second strongest line, at 389 cm⁻¹, is 80% as strong as the strongest, so a small error could make them change places.", "The Born charges, as means over directions and each element's atoms, are 0.98 for Ag, 2.70 for Al, 2.96 for Ge and −1.66 for S. A line's dipole needn't follow from the mean Born charges, since their principal values run from −2.61 to −0.98 for S."]}, "run_times": {"this_property": ["r²SCAN DFPT Γ-point phonons, permittivity and Born charges with their ground state (7 atoms, 5×5×5 k-mesh, further k-points of its own for the field's response): 29 s on 16 vCPUs (Intel Xeon)."]}}